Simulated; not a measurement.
{"material": "amorphous Si₇₀N₂₂H₈ at 2.144 g/cm³", "nominal_atomic_percent": {"H": 8.0, "N": 22.0, "Si": 70.0}, "how_its_cells_were_made": "Learned potentials (NEPs) cooled 6 melts of about 107 atoms (starting temperature 3000 to 3600 K) at 6.7 to 110 K/ps, at the stated density. Of several coolings of each, the amorphous one of lowest energy was annealed by the learned potential PET-MAD. The amorphous ones were 6 from NEP89. VASP, in r²SCAN+rVV10 without spin, then relaxed each glass's atoms at 0 K. Springs hindered gas molecules from forming while it was hot. The density is an input. So fast a quench leaves far more dangling bonds than a real film has, and the composition may really crystallise or unmix.", "cell": "Number 3 of 6. One cell's values scatter about the glass's.", "atoms_in_the_cell": {"H": 9, "N": 23, "Si": 74}, "structure": {"method": "A learned potential's quench, last relaxed in r²SCAN+rVV10 by our DFT code.", "cubic_cell_side_angstrom": 12.312, "positions_angstrom": {"H": [[10.24, 6.53, 0.44], [2.31, 10.61, 11.17], [5.63, 6.05, 11.26], [0.16, 8.03, 3.63], [2.78, 1.26, 5.37], [2.88, 8.41, 9.27], [1.34, 8.49, 1.63], [4.42, 1.28, 11.42], [4.2, 7.5, 0.31]], "N": [[0.3, 10.68, 2.73], [5.18, 10.38, 0.52], [8.07, 6.15, 10.24], [4.8, 1.11, 0.04], [10.6, 2.27, 3.78], [3.37, 9.75, 2.8], [8.0, 8.43, 6.29], [3.34, 8.69, 6.72], [5.46, 9.73, 8.0], [4.36, 7.59, 1.31], [9.13, 8.69, 1.58], [0.81, 9.52, 8.06], [0.26, 0.52, 4.96], [5.86, 11.39, 10.29], [12.01, 3.09, 6.18], [9.57, 8.38, 11.01], [3.18, 10.95, 8.55], [4.79, 10.68, 5.27], [8.08, 10.55, 12.05], [6.29, 8.57, 10.67], [6.4, 9.04, 2.59], [7.59, 7.11, 0.45], [1.95, 10.98, 4.97]], "Si": [[6.18, 8.42, 8.89], [9.22, 1.06, 6.76], [7.58, 7.85, 2.02], [10.41, 3.11, 6.98], [7.87, 1.65, 1.97], [7.51, 3.69, 3.28], [10.41, 3.36, 9.35], [11.21, 11.47, 1.85], [4.33, 11.96, 0.84], [10.54, 11.38, 7.18], [9.66, 5.35, 6.68], [5.38, 0.97, 7.92], [7.36, 4.83, 7.35], [9.28, 7.63, 0.23], [0.25, 6.57, 3.91], [7.46, 10.32, 3.34], [6.53, 0.73, 9.9], [9.92, 3.87, 3.18], [12.29, 4.75, 9.4], [6.0, 11.77, 4.51], [3.39, 1.96, 8.65], [12.16, 2.2, 4.64], [1.49, 5.39, 2.14], [0.81, 4.21, 7.03], [10.21, 1.25, 10.42], [2.11, 0.0, 8.16], [4.95, 9.31, 6.35], [1.47, 3.11, 2.95], [8.95, 10.63, 8.7], [3.91, 6.15, 2.24], [8.24, 8.63, 7.98], [3.37, 6.96, 6.39], [11.39, 11.55, 10.73], [1.8, 0.21, 5.82], [8.89, 10.4, 1.38], [11.0, 9.74, 5.58], [5.31, 4.08, 2.08], [0.3, 11.1, 4.4], [2.97, 3.36, 6.94], [11.03, 6.5, 8.39], [5.54, 6.43, 7.64], [8.18, 6.78, 3.96], [0.12, 11.13, 8.59], [0.22, 0.24, 0.2], [9.28, 7.31, 9.63], [6.47, 7.54, 5.69], [1.75, 9.88, 1.94], [7.21, 2.74, 11.07], [4.46, 3.98, 5.25], [4.82, 9.2, 1.83], [6.71, 3.33, 5.54], [0.45, 2.48, 0.88], [10.74, 3.79, 0.91], [4.92, 11.17, 8.76], [4.39, 0.43, 3.09], [12.16, 8.29, 7.18], [9.86, 0.84, 3.12], [3.46, 10.87, 4.15], [5.91, 2.32, 0.61], [1.07, 6.44, 6.15], [8.85, 8.92, 4.84], [6.91, 1.04, 6.07], [9.39, 10.13, 10.9], [2.18, 11.32, 0.17], [6.81, 6.94, 11.26], [8.57, 0.56, 8.93], [0.4, 4.62, 12.16], [10.29, 5.83, 4.41], [9.21, 2.27, 0.01], [6.37, 10.2, 11.5], [3.81, 2.72, 3.36], [2.56, 9.35, 8.17], [4.57, 6.28, 4.53], [8.14, 4.46, 9.62]]}}, "density": {"method": "It's an input.", "g_per_cm3": 2.14}, "pressure": {"method": "The static pressure at that density, in r²SCAN+rVV10 by our DFT code.", "known_error": "It was within 1.5 GPa of VASP's in 19 films. It depends on the quench, and isn't a prediction of a deposited film's stress.", "gpa": -4.1}, "thermal_conductivity": {"method": "Calculated by the harmonic theory of Allen and Feldman, in r²SCAN+rVV10 without spin, by our plane-wave PAW DFT code. That relaxed the cell's atoms again at its volume, to 0.003 eV/Å, and found its force constants by perturbation theory, at 500 eV and the k-point (¼, ¼, ¼). They were interpolated to 4×4×4 wavevectors. The long-ranged forces of the Born charges are left out in this cell, where the filled and empty levels at that k-point, which may be a defect's, lie within 0.5 eV, and the levels there are smeared by 0.05 eV. A mode's diffusivity sums its couplings to the others by the heat flux, and we gave that sum's delta function a Gaussian's standard deviation of 1.2 meV, which is four spacings of the lower half of the modes. The modes have Bose–Einstein statistics, and the structure is frozen at every temperature. Anharmonicity, the long free paths of sound waves, any electrons' heat and a film's interfaces are left out.", "known_error": "It failed its check, and can read far too low. For 17 films of silicon nitride, silicon and carbon at room temperature, it gave a median 0.7 of the measured value, and 0.4 to 1.0 for eight in ten. It told them apart no better than one constant does. Hydrogenated silicon came out at a third of the measured value, and a bulk diamond-like carbon at under a tenth. Three carbon films read 0.8 to 1.5 at room temperature, and 0.4 to 0.9 at 100 K.", "cautions": ["Some of these results are doubtful; see the notes after them."], "at_300_k_w_per_m_k": 0.614, "along_x_y_and_z_at_300_k_w_per_m_k": [0.656, 0.573, 0.614], "by_temperature_w_per_m_k": {"100 K": 0.345, "150 K": 0.469, "200 K": 0.542, "250 K": 0.586, "300 K": 0.614, "400 K": 0.646, "500 K": 0.663, "600 K": 0.672}, "notes_on_the_results": {"cautions": ["In this cell, halving or doubling the Gaussian changes the value at 100 K by 11%."]}}, "run_times": ["r²SCAN+rVV10 relaxation, perturbation theory and Allen–Feldman sums in our DFT code (106 atoms): 1,623 s on 16 vCPUs (AMD EPYC)."]}